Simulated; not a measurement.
{"formula": "Na2CaMg(PO4)2", "space_group": "P2_1/c", "property": "spin–orbit splittings at the band edges", "method": {"name": "r²SCAN with spin–orbit coupling", "program": "dft", "known_error": "In our tests on 11 semiconductors with no atom heavier than tellurium, r²SCAN's split-off energies were typically 5% under the measured ones (in Carrier and Wei, arXiv:cond-mat/0403409), while its gaps are usually too narrow, and its spin splittings have had only one test against measurement (Sakano et al., arXiv:1205.3005)."}, "notes": ["The bands, and so the gap, were made self-consistent with spin–orbit coupling, with no atom moved.", "The crystal has an inversion, which with time reversal keeps every level twofold, so no band's spins are split.", "Coordinates of k are in the reciprocal axes of the conventional cell.", "The remaining notes are on the crystal's structure and ground state.", "The gap in r²SCAN is typically 20 to 30% too narrow, by our tests."], "structure": {"cell": {"a": 9.085, "b": 5.184, "c": 13.395, "beta": 91.21}, "sites": [["Na", "4e", 0.0785, 0.2174, 0.387], ["Na", "4e", 0.4124, 0.219, 0.0861], ["Ca", "4e", 0.2784, 0.6843, 0.2512], ["Mg", "4e", 0.2441, 0.7392, 0.996], ["P", "4e", 0.0884, 0.2236, 0.1254], ["P", "4e", 0.4221, 0.2287, 0.3646], ["O", "4e", 0.0768, 0.6851, 0.399], ["O", "4e", 0.1084, 0.1529, 0.7281], ["O", "4e", 0.1561, 0.0952, 0.5478], ["O", "4e", 0.1677, 0.543, 0.6197], ["O", "4e", 0.3259, 0.5121, 0.8792], ["O", "4e", 0.3546, 0.0381, 0.9195], ["O", "4e", 0.4352, 0.203, 0.7544], ["O", "4e", 0.4223, 0.6791, 0.0904]], "relaxed_in": "r²SCAN", "starting_structure": "a measured one from the Crystallography Open Database"}, "values": {"r²SCAN_gap_without_the_coupling_eV": 6.12, "r²SCAN_gap_with_the_coupling_eV": 6.12, "valence_top_at": "near k = (0.17, 0.08, 0.33)", "conduction_bottom_at": "Γ", "valence_spin_splitting_meV": 0, "valence_spin_splitting_coefficient_α_eV_Å": 0, "conduction_spin_splitting_meV": 0, "conduction_spin_splitting_coefficient_α_eV_Å": 0}, "ground_state": {"method": "r²SCAN", "program": "dft", "energy_above_hull_meV_per_atom": 0, "magnetic_order": "none"}, "notes_on_the_results": {"notes": ["Without the coupling, neither edge is a threefold level that lies clear of the other bands, so no split-off energy is given."]}, "run_times": {"this_property": ["r²SCAN+SOC single point with band energies (56 atoms, 16 k-points, with a search for the band edges over many further k-points): 44 s on 16 vCPUs (AMD EPYC)."]}}